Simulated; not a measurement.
{"defect": "interstitial O", "place": "0.7 Å into the Si₀.₇₅Ge₀.₂₅ from interface 1, strained Si₀.₇₅Ge₀.₂₅(110) under nitrided SiO₂", "stack": "nitrided SiO₂ on strained Si₀.₇₅Ge₀.₂₅(110)", "series": ["interstitial O beside site 220 in a stack of nitrided SiO₂ on Si(110), and in stacks of the same bonding, by the channel's share of Ge"], "model": "The clean cell has 235 atoms and is 10.9 × 11.5 Å in the plane. It repeats 19 Å of Si₀.₇₅Ge₀.₂₅ and 13 Å of amorphous SiO₂, with no vacuum. In the plane the Si₀.₇₅Ge₀.₂₅ has r²SCAN's lattice constant of Si (a = 5.444 Å). The alloy has its share of Ge in each plane, at random, but its atoms that bond to the film's anions are all Si, and so are those that bear H. Its band edges are those of a 16-atom cell, which in r²SCAN lay within 0.06 eV (about 10% of the gap) of the mean of six random 64-atom ones. The film is one small, fully bonded network of about 2.3 g/cm³, which stands in for the glass. It has five N atoms near interface 1 and three near interface 2, but its band edges and permittivity are taken as the pure oxide's. The channel's atoms with one, two and three bonds to O or N number 11, 0 and 0 at interface 1, and 10, 0 and 1 at interface 2. The cell has the bonds of a model of nitrided SiO₂ on Si(110). That is one of 48 networks that were annealed by switching bonds under a model of springs, with four H atoms on chosen sorts of site. The learned potential PET-MAD relaxed the lowest, and r²SCAN chose among eight for a low energy, a clean gap, a small field in the channel and a usual density. The cell was aged until 47 anneals and pushes with PET-MAD proposed nothing that r²SCAN put 0.01 eV lower. r²SCAN then relaxed its atoms and its period. A real interface has many local structures, and this is only one.", "method": "Plane-wave PAW DFT in our DFT code, with waves that fade out about a cutoff of 510 eV and end at 561, the one k-point (¼, ¼, ¼) and 0.01 eV of Gaussian smearing. The meta-GGA r²SCAN and the screened hybrid HSE06 each relaxed all the atoms, at a fixed lattice. The learned potential PET-MAD, which knows no charge, relaxed 167 starts near this site and proposed 28 forms. Rough neutral single points, and then the relaxed states' orbitals, suggested which charges could be stable with the Fermi level between about -1.6 and 2.5 eV on HSE06's scale below. No charge past ±4 was tried, nor past ±2 in a cell that differs from the clean one only by an O atom or an added H. r²SCAN relaxed the likeliest forms, and some that were built by rule, with the charge +2, +1, 0, −1 or −2. In each charge that it held, it also relaxed any new form among the lowest two that another learned potential found from those forms and 32 or more distortions. That search had two rounds, whose starts and forms are counted together, repeats included. The second had more and other distortions, and handed up to twice as many forms to r²SCAN. HSE06 relaxed the lowest of them and further starts, with the charge +2, +1, 0, −1 or −2. Each charge's lowest state was then solved again, in every functional, with a free spin and a search for lower electronic states. A charge counts only if it stays at the defect. Its periodic images are removed by this study's own solution of Komsa and Pasquarello's model, with a Gaussian charge and a fitted dipole between layers of calculated permittivity, lined up at the far atoms. As a check, HSE06 relaxed each state again in a cell of twice the area, without that search. A layer's band edges are calculated apart, in the same functional on a k-mesh, and lined up by the potential at its inner atoms. They are the bulk material's, and lack a thin layer's confinement, though a monolayer's are those of the lone sheet. A crystal's have r²SCAN's shift from spin–orbit coupling, which nothing else has, and a glass's lie in the tails of its bands. No energy has vibrations or temperature.", "known_errors": "Against 10 measured levels of dangling bonds at Si and SiC under SiO₂, HSE06 was 0.58 eV off on average (28% of the gap). That failed our check, as it did no better between like cases than predicting no change. On Si its +1/0 levels were on average 0.31 eV too low (28%), and its 0/−1 levels 0.13 eV too high (12%). On SiC those of a C adatom over a second-layer C, which may not be the measured centre, were 2.01 eV too high (62%). Against 46 measured levels of main-group defects in bulk crystals, placed in the middle of such stacks' channels, HSE06 gave a value for 43, and was 0.13 eV off on average (7% of the gap). That missed our marks, but beat predicting no change between like cases. Against 24 measured levels of transition metals placed likewise, HSE06 was 0.18 eV off on average (13% of the gap). That passed our check. Against 9 measured levels in insulators, which are less surely assigned, HSE06 gave a value for 7, and was 0.54 eV off on average (8% of the insulator's calculated gap), mostly too low. That missed our marks, but beat predicting no change between like cases. Against 36 measured valence offsets at insulators, HSE06 was 0.73 eV off on average (36% of their size), mostly too low. That missed our marks, but beat predicting no change between like cases. HSE06's isotropic hyperfine couplings were a median of 22% from 9 measured ones. That missed our marks, but beat predicting no change between like cases. A 4×4 k-mesh moved r²SCAN's formation energies of seven defects by up to 0.03 eV (about 1%) in a stack on Si that is 12 Å wide, and a Si vacancy's by 0.18 eV (about 5%) in one of 11 Å. The search for forms had one round unless the method says two, and it can miss a lower one, above all in a glass. After one round, a harder search put some charge over 0.1 eV lower in r²SCAN in 18 of 70 random defects, by 0.55 eV on average (19% of those formation energies) and up to 1.3. After two, a third round did so in 8 of 50 others, by 0.47 eV on average (23% of those formation energies) and up to 1.0. A state with fewer than two unpaired electrons had our DFT code's light search for lower electronic states, and its standard one lowered none of 180 such states. In 139 defects, VASP's r²SCAN levels on the same structures differed by 0.02 eV on average (0.8% of the first layer's HSE06 gap).", "notes": ["In HSE06's charge +2, +1, −1 and −2 the defect's rebonding has left Si116 short of a bond, about 4 Å away and 0.9 Å into the Si₀.₇₅Ge₀.₂₅ from interface 1, strained Si₀.₇₅Ge₀.₂₅(110) under nitrided SiO₂. In charge +1 and −1 an unpaired electron is centred there. A carrier on such an atom counts as staying at the defect, but the place given and the model of the images don't follow it there. ", "At a level outside the gap of Si₀.₇₅Ge₀.₂₅, one of the two charges would in time give its carrier to those bands. It stays at the defect here, since this thin cell's gap is wider or its own atoms hold it."], "conventions": "Edges, levels and orbitals count from each functional's own valence edge of Si₀.₇₅Ge₀.₂₅, where that layer comes nearest to the defect. A formation energy has the Fermi level there, and exchanges atoms with O₂ molecules. Atoms keep their numbers in the clean stack. The near atoms' places count from the defect's centre, with z across the layers. Each is at its periodic image nearest that, so a bond may cross the cell's edge. An IAO charge is an atom's charge in our DFT code's intrinsic atomic orbitals. A distortion includes any shift of whole layers against each other, which so small a cell can exaggerate.", "band_edges_eV": {"HSE06": {"Si₀.₇₅Ge₀.₂₅": {"valence": 0.0, "conduction": 0.9}, "amorphous SiO₂": {"valence": -3.77, "conduction": 3.7}}, "HISS": {"Si₀.₇₅Ge₀.₂₅": {"valence": 0.0, "conduction": 1.16}, "amorphous SiO₂": {"valence": -4.26, "conduction": 4.29}}, "TASK": {"Si₀.₇₅Ge₀.₂₅": {"valence": 0.0, "conduction": 0.82}, "amorphous SiO₂": {"valence": -3.55, "conduction": 4.94}}, "r²SCAN": {"Si₀.₇₅Ge₀.₂₅": {"valence": 0.0, "conduction": 0.55}, "amorphous SiO₂": {"valence": -3.17, "conduction": 3.19}}, "G₀W₀ from HSE06, in the bulk crystal, on HSE06's scale, with no like correction to the defect's levels": {"known_error": "G₀W₀'s edges aren't shown to be better than the hybrids'. It has no vertex terms or vibrations, its gap of Si is 1.41 eV, or 26% over the 1.12 measured at room temperature, and a start from r²SCAN made seven crystals' gaps 6 to 15% narrower.", "Si₀.₇₅Ge₀.₂₅": {"valence": -0.55, "conduction": 0.61}}}, "lowest held charges as the Fermi level rises through the gap of Si₀.₇₅Ge₀.₂₅": {"HSE06": ["0"], "HISS": ["0"], "TASK": ["0"], "r²SCAN": ["0"]}, "charge_transition_levels": [{"charges": "+2/+1", "eV": {"HSE06": -0.2, "HISS": -0.11, "TASK": -0.44, "r²SCAN": -0.4}, "against Si₀.₇₅Ge₀.₂₅": {"under the valence edge": ["HSE06", "HISS", "TASK", "r²SCAN"]}, "in_HSE06": {"both_charges_can_be_the_lowest": false, "mass_weighted_distortion_angstrom_root_u": 2.9, "from the edges of Si₀.₇₅Ge₀.₂₅, eV": {"over_valence": -0.2, "under_conduction": 1.09}, "from the edges of amorphous SiO₂, eV": {"over_valence": 3.57, "under_conduction": 3.9}, "eV in a cell of twice the area": -0.17}}, {"charges": "+2/0", "eV": {"HSE06": -0.89, "HISS": -0.82, "TASK": -1.27, "r²SCAN": -1.07}, "against Si₀.₇₅Ge₀.₂₅": {"under the valence edge": ["HSE06", "HISS", "TASK", "r²SCAN"]}, "in_HSE06": {"both_charges_can_be_the_lowest": true, "mass_weighted_distortion_angstrom_root_u": 8.4, "note": "The two charges differ in their bonds, so the distortion and any relaxation energy include that rebonding, which may have a barrier.", "from the edges of Si₀.₇₅Ge₀.₂₅, eV": {"over_valence": -0.89, "under_conduction": 1.79}, "from the edges of amorphous SiO₂, eV": {"over_valence": 2.88, "under_conduction": 4.59}, "eV in a cell of twice the area": -0.91}}, {"charges": "+1/0", "eV": {"HSE06": -1.58, "HISS": -1.53, "TASK": -2.09, "r²SCAN": -1.75}, "against Si₀.₇₅Ge₀.₂₅": {"under the valence edge": ["HSE06", "HISS", "TASK", "r²SCAN"]}, "in_HSE06": {"both_charges_can_be_the_lowest": false, "mass_weighted_distortion_angstrom_root_u": 8.1, "note": "The two charges differ in their bonds, so the distortion and any relaxation energy include that rebonding, which may have a barrier.", "from the edges of Si₀.₇₅Ge₀.₂₅, eV": {"over_valence": -1.58, "under_conduction": 2.48}, "from the edges of amorphous SiO₂, eV": {"over_valence": 2.19, "under_conduction": 5.28}, "at the fixed atoms of charge +1": {"vertical_level_eV": 0.88, "relaxation_energy_eV": 2.46}, "eV in a cell of twice the area": -1.64}}, {"charges": "0/−1", "eV": {"HSE06": 2.96, "HISS": 3.38, "TASK": 3.01, "r²SCAN": 2.6}, "against Si₀.₇₅Ge₀.₂₅": {"over the conduction edge": ["HSE06", "HISS", "TASK", "r²SCAN"]}, "in_HSE06": {"both_charges_can_be_the_lowest": false, "mass_weighted_distortion_angstrom_root_u": 9.9, "note": "The two charges differ in their bonds, so the distortion and any relaxation energy include that rebonding, which may have a barrier.", "from the edges of Si₀.₇₅Ge₀.₂₅, eV": {"over_valence": 2.96, "under_conduction": -2.06}, "from the edges of amorphous SiO₂, eV": {"over_valence": 6.73, "under_conduction": 0.74}, "at the fixed atoms of charge −1": {"vertical_level_eV": 0.46, "relaxation_energy_eV": 2.5}, "eV in a cell of twice the area": 3.04}}, {"charges": "0/−2", "eV": {"HSE06": 2.14, "HISS": 2.53, "TASK": 2.08, "r²SCAN": 1.79}, "against Si₀.₇₅Ge₀.₂₅": {"over the conduction edge": ["HSE06", "HISS", "TASK", "r²SCAN"]}, "in_HSE06": {"both_charges_can_be_the_lowest": true, "mass_weighted_distortion_angstrom_root_u": 9.6, "note": "The two charges differ in their bonds, so the distortion and any relaxation energy include that rebonding, which may have a barrier.", "from the edges of Si₀.₇₅Ge₀.₂₅, eV": {"over_valence": 2.14, "under_conduction": -1.24}, "from the edges of amorphous SiO₂, eV": {"over_valence": 5.91, "under_conduction": 1.56}, "eV in a cell of twice the area": 2.11}}, {"charges": "−1/−2", "eV": {"HSE06": 1.31, "HISS": 1.68, "TASK": 1.14, "r²SCAN": 0.98}, "against Si₀.₇₅Ge₀.₂₅": {"over the conduction edge": ["HSE06", "HISS", "TASK", "r²SCAN"]}, "in_HSE06": {"both_charges_can_be_the_lowest": false, "mass_weighted_distortion_angstrom_root_u": 2.0, "from the edges of Si₀.₇₅Ge₀.₂₅, eV": {"over_valence": 1.31, "under_conduction": -0.42}, "from the edges of amorphous SiO₂, eV": {"over_valence": 5.08, "under_conduction": 2.39}, "at the fixed atoms of charge −2": {"vertical_level_eV": 1.08, "relaxation_energy_eV": 0.23}, "eV in a cell of twice the area": 1.18}}], "U = E(q+1) + E(q−1) − 2E(q), in eV, by q": {"+1": {"HSE06": -1.38, "HISS": -1.42, "TASK": -1.65, "r²SCAN": -1.35}, "0": {"HSE06": 4.54, "HISS": 4.91, "TASK": 5.1, "r²SCAN": 4.35}, "−1": {"HSE06": -1.65, "HISS": -1.71, "TASK": -1.87, "r²SCAN": -1.62}}, "charge_states": [{"charge": "+2", "formation_energy_eV": {"HSE06": -1.24, "HISS": -1.67, "r²SCAN": -1.03}, "in_HSE06": {"net_spin_moment_mu_B": 0, "atoms": [{"atom": "O236", "bonds_angstrom": {"Si114": 1.588, "Si120": 1.638}, "bond_angles_degrees": [163.8], "iao_charge": -0.92}, {"atom": "Si114", "bonds_angstrom": {"O236": 1.588, "O220": 1.611, "O222": 1.802, "Si103": 2.298}, "bond_angles_degrees": [102.3, 103.1, 104.9, 105.9, 113.1, 125.6], "iao_charge": 1.35, "iao_charge_in_the_clean_stack": 0.48}, {"atom": "Si116", "bonds_angstrom": {"O189": 1.588, "Si115": 2.272, "Si108": 2.302}, "bond_angles_degrees": [115.1, 117.2, 124.4], "iao_charge": 0.77, "iao_charge_in_the_clean_stack": 0.5}, {"atom": "Si120", "bonds_angstrom": {"O236": 1.638, "O231": 1.651, "Si98": 2.315, "Si110": 2.39}, "bond_angles_degrees": [79.1, 100.8, 106.4, 117.4, 120.1, 132.4], "iao_charge": 0.98, "iao_charge_in_the_clean_stack": 0.48}], "new_bonds_angstrom": {"Si114–O222": 1.8, "Si114–O236": 1.59, "Si120–O236": 1.64}, "broken_bonds_angstrom": {"Si114–Si116": 3.83, "Si114–Si120": 3.19}, "largest_move_of_a_host_atom_angstrom": {"within 5 Å": 1.41, "beyond": 0.18}, "included_correction_for_periodic_images_eV": 0.23, "near_atoms_angstrom": {"O236": [-0.25, -0.24, 0.19], "Si120": [1.2, -0.98, 0.01], "Si114": [-1.42, 0.83, 0.24], "O220": [-0.89, 1.85, 1.38], "O231": [2.2, -0.34, 1.14], "Si110": [-0.27, -2.87, 0.05], "Si103": [-1.75, 1.35, -1.97], "O222": [-2.83, 0.0, 0.99], "Si98": [2.44, -0.64, -1.92], "Si157": [1.88, -0.31, 2.75], "Si150": [-0.62, 1.49, 2.97], "O181": [0.87, -1.54, 2.91], "Si99": [-1.63, -2.57, -1.85], "N123": [1.1, 1.23, 3.18], "O176": [-1.5, 0.16, 3.25], "N124": [-0.86, -3.07, 1.72], "O189": [1.88, 2.95, 1.26], "Si116": [1.29, 3.51, -0.1], "Si108": [2.6, 3.32, -1.98], "Si115": [-0.4, 5.01, 0.13]}}, "change of HSE06's formation energy in a cell of twice the area, eV": 0.0}, {"charge": "+1", "formation_energy_eV": {"HSE06": -1.43, "HISS": -1.78, "r²SCAN": -1.43}, "in_HSE06": {"net_spin_moment_mu_B": 1, "atoms": [{"atom": "O236", "bonds_angstrom": {"Si114": 1.585, "Si120": 1.637}, "bond_angles_degrees": [161.6], "iao_charge": -0.92}, {"atom": "Si116", "bonds_angstrom": {"O189": 1.634, "Si115": 2.301, "Si108": 2.307}, "bond_angles_degrees": [104.4, 111.2, 114.5], "iao_charge": 0.48, "iao_charge_in_the_clean_stack": 0.5}, {"atom": "Si114", "bonds_angstrom": {"O236": 1.585, "O220": 1.608, "O222": 1.824, "Si103": 2.294}, "bond_angles_degrees": [102.3, 102.9, 104.4, 104.6, 112.5, 127.8], "iao_charge": 1.32, "iao_charge_in_the_clean_stack": 0.48}, {"atom": "Si120", "bonds_angstrom": {"O236": 1.637, "O231": 1.653, "Si98": 2.319, "Si110": 2.387}, "bond_angles_degrees": [79.3, 100.6, 105.8, 117.4, 121.7, 131.9], "iao_charge": 0.97, "iao_charge_in_the_clean_stack": 0.48}], "new_bonds_angstrom": {"Si114–O222": 1.82, "Si114–O236": 1.59, "Si120–O236": 1.64}, "broken_bonds_angstrom": {"Si114–Si116": 3.37, "Si114–Si120": 3.18}, "largest_move_of_a_host_atom_angstrom": {"within 5 Å": 1.39, "beyond": 0.18}, "hirshfeld_spins": {"Si116": 0.47}, "hyperfine_couplings_MHz": [{"atom": "Si116", "isotope": "Si-29", "isotropic": -312.4, "principal_values": [-432.3, -253.6, -251.2]}, {"atom": "Si108", "isotope": "Si-29", "isotropic": -31.1, "principal_values": [-41.2, -27.4, -24.7]}, {"atom": "Si107", "isotope": "Si-29", "isotropic": -28.3, "principal_values": [-39.1, -23.2, -22.5]}, {"atom": "Si114", "isotope": "Si-29", "isotropic": -34.6, "principal_values": [-38.8, -32.6, -32.4]}], "localised_orbitals": [{"eV": 0.88, "spin": "down", "filling": 0.0, "share_on_the_near_atoms": 0.61, "largest_shares": {"Si116": 0.28, "Si108": 0.06, "Si115": 0.06, "Si107": 0.04}}], "included_correction_for_periodic_images_eV": 0.07, "near_atoms_angstrom": {"O236": [-0.25, -0.24, 0.24], "Si120": [1.2, -0.97, 0.01], "Si114": [-1.4, 0.85, 0.25], "O231": [2.2, -0.34, 1.15], "O220": [-0.94, 1.84, 1.43], "Si110": [-0.26, -2.87, 0.04], "Si103": [-1.74, 1.36, -1.96], "O222": [-2.83, 0.0, 0.99], "Si98": [2.45, -0.62, -1.91], "Si116": [1.06, 3.12, -0.19], "Si157": [1.87, -0.31, 2.75], "Si150": [-0.63, 1.48, 3.01], "O181": [0.86, -1.54, 2.93], "Si99": [-1.63, -2.55, -1.85], "N123": [1.09, 1.22, 3.19], "N124": [-0.86, -3.05, 1.71], "O176": [-1.52, 0.15, 3.29], "O189": [1.83, 2.94, 1.24], "Si108": [2.56, 3.33, -1.93], "Si115": [-0.31, 4.94, 0.12]}}, "change of HSE06's formation energy in a cell of twice the area, eV": 0.03}, {"charge": "0", "formation_energy_eV": {"HSE06": -3.02, "HISS": -3.31, "r²SCAN": -3.18}, "in_HSE06": {"net_spin_moment_mu_B": 0, "atoms": [{"atom": "O236", "bonds_angstrom": {"Si114": 1.611, "Si120": 1.616}, "bond_angles_degrees": [140.9], "iao_charge": -0.91}, {"atom": "Si114", "bonds_angstrom": {"O236": 1.611, "O220": 1.632, "Si103": 2.283, "Si116": 2.294}, "bond_angles_degrees": [95.3, 99.9, 100.5, 115.7, 122.0, 124.3], "iao_charge": 0.98, "iao_charge_in_the_clean_stack": 0.48}, {"atom": "Si120", "bonds_angstrom": {"O236": 1.616, "O231": 1.655, "Si98": 2.311, "Si110": 2.398}, "bond_angles_degrees": [85.1, 103.0, 106.2, 111.0, 118.7, 129.5], "iao_charge": 0.98, "iao_charge_in_the_clean_stack": 0.48}], "new_bonds_angstrom": {"Si114–O236": 1.61, "Si120–O236": 1.62}, "broken_bonds_angstrom": {"Si114–Si120": 3.04}, "largest_move_of_a_host_atom_angstrom": {"within 5 Å": 0.41, "beyond": 0.07}, "included_correction_for_periodic_images_eV": 0.0, "near_atoms_angstrom": {"O236": [0.0, 0.0, 0.0], "Si114": [-0.41, 1.55, -0.17], "Si120": [1.3, -0.96, -0.03], "O220": [-0.98, 1.87, 1.32], "O231": [2.32, -0.4, 1.15], "Si110": [-0.29, -2.76, 0.06], "Si103": [-1.71, 1.4, -2.04], "Si98": [2.51, -0.66, -1.97], "Si150": [-0.66, 1.44, 2.87], "Si157": [1.9, -0.29, 2.73], "O222": [-3.16, -0.28, 1.12], "O181": [0.88, -1.51, 2.92], "Si116": [1.15, 3.23, -0.17], "N123": [1.09, 1.23, 3.08], "Si99": [-1.63, -2.49, -1.84], "O176": [-1.55, 0.14, 3.2], "N124": [-0.9, -2.98, 1.73]}}, "change of HSE06's formation energy in a cell of twice the area, eV": -0.03, "higher_forms_without_the_electronic_search": {"r²SCAN": [{"eV_higher": 0.64, "net_spin_moment_mu_B": 0, "new_bonds_angstrom": {"Si97–O236": 1.63, "Si103–O236": 1.61}, "broken_bonds_angstrom": {"Si97–Si103": 3.14}}, {"eV_higher": 1.23, "net_spin_moment_mu_B": 0, "new_bonds_angstrom": {"Ge105–O236": 1.8, "Si113–O236": 1.59}, "broken_bonds_angstrom": {"Ge105–Si113": 3.11}}, {"eV_higher": 2.1, "net_spin_moment_mu_B": 0, "new_bonds_angstrom": {"Si110–O236": 1.69, "Si114–O236": 1.65}, "broken_bonds_angstrom": {"Si114–Si116": 3.25}}, {"eV_higher": 2.69, "net_spin_moment_mu_B": 0, "new_bonds_angstrom": {"Si97–O236": 1.79, "Si110–O236": 1.62}, "broken_bonds_angstrom": {"Si110–Si111": 2.72}}, {"eV_higher": 3.16, "net_spin_moment_mu_B": 0, "new_bonds_angstrom": {"N126–O236": 1.44, "Si141–O236": 1.65}, "broken_bonds_angstrom": {"N126–Si141": 2.66}}, {"eV_higher": 3.73, "net_spin_moment_mu_B": 0, "new_bonds_angstrom": {"Si113–O236": 1.69, "N126–O236": 1.44}, "broken_bonds_angstrom": {"Si113–N126": 2.62}}]}}, {"charge": "−1", "formation_energy_eV": {"HSE06": -0.06, "HISS": 0.07, "r²SCAN": -0.58}, "in_HSE06": {"net_spin_moment_mu_B": 1, "atoms": [{"atom": "O236", "bonds_angstrom": {"Si114": 1.659, "Si110": 1.712}, "bond_angles_degrees": [118.1], "iao_charge": -0.95}, {"atom": "Si116", "bonds_angstrom": {"O189": 1.641, "Si108": 2.319, "Si115": 2.321}, "bond_angles_degrees": [104.4, 110.9, 113.3], "iao_charge": 0.47, "iao_charge_in_the_clean_stack": 0.5}, {"atom": "Si114", "bonds_angstrom": {"O220": 1.648, "O236": 1.659, "Si120": 2.31, "Si103": 2.317}, "bond_angles_degrees": [86.1, 104.1, 105.1, 114.2, 119.3, 120.4], "iao_charge": 0.89, "iao_charge_in_the_clean_stack": 0.48}], "new_bonds_angstrom": {"Si110–O236": 1.71, "Si114–O236": 1.66}, "broken_bonds_angstrom": {"Si114–Si116": 3.02}, "largest_move_of_a_host_atom_angstrom": {"within 5 Å": 0.83, "beyond": 0.13}, "hirshfeld_spins": {"Si116": 0.37, "Si114": 0.07, "Si111": 0.06, "Si115": 0.06}, "hyperfine_couplings_MHz": [{"atom": "Si116", "isotope": "Si-29", "isotropic": -276.0, "principal_values": [-376.2, -227.1, -224.7]}, {"atom": "Si108", "isotope": "Si-29", "isotropic": -33.5, "principal_values": [-41.2, -30.7, -28.4]}, {"atom": "Si114", "isotope": "Si-29", "isotropic": -33.5, "principal_values": [-38.2, -31.8, -30.5]}, {"atom": "Si111", "isotope": "Si-29", "isotropic": -16.9, "principal_values": [-35.7, -8.3, -6.7]}], "localised_orbitals": [{"eV": 0.59, "spin": "up", "filling": 1.0, "share_on_the_near_atoms": 0.35, "largest_shares": {"Si116": 0.17, "Si111": 0.15, "Si110": 0.09, "Si120": 0.08}}], "included_correction_for_periodic_images_eV": 0.04, "near_atoms_angstrom": {"Si114": [-0.54, 0.61, 0.0], "Si120": [1.41, -0.62, -0.05], "O236": [-1.29, -0.8, 0.42], "O220": [-0.82, 1.64, 1.26], "Si110": [-0.45, -2.27, 0.16], "O231": [2.44, -0.24, 1.21], "Si103": [-1.58, 1.24, -1.98], "Si150": [-0.66, 1.4, 2.86], "Si98": [2.58, -0.59, -2.02], "Si116": [1.01, 3.19, -0.2], "O181": [0.91, -1.48, 2.88], "Si157": [1.94, -0.26, 2.76], "Si99": [-1.6, -2.55, -1.89], "N123": [1.08, 1.23, 3.17], "N124": [-0.91, -2.99, 1.79], "O176": [-1.64, 0.17, 3.23], "O222": [-3.52, -0.09, 1.22], "O189": [1.8, 3.02, 1.23], "Si108": [2.52, 3.38, -1.95], "Si115": [-0.3, 5.08, 0.1]}}, "change of HSE06's formation energy in a cell of twice the area, eV": 0.05, "higher_forms_without_the_electronic_search": {"r²SCAN": [{"eV_higher": 0.39, "net_spin_moment_mu_B": 1, "new_bonds_angstrom": {"Si97–O236": 1.8, "Si110–O236": 1.65}}]}}, {"charge": "−2", "formation_energy_eV": {"HSE06": 1.25, "HISS": 1.75, "r²SCAN": 0.4}, "in_HSE06": {"net_spin_moment_mu_B": 0, "atoms": [{"atom": "O236", "bonds_angstrom": {"Si110": 1.699, "Si114": 1.716}, "bond_angles_degrees": [120.3], "iao_charge": -0.97}, {"atom": "Si114", "bonds_angstrom": {"O220": 1.667, "O236": 1.716, "Si120": 2.304, "Si103": 2.306}, "bond_angles_degrees": [82.4, 97.7, 99.3, 115.8, 121.3, 122.0], "iao_charge": 0.81, "iao_charge_in_the_clean_stack": 0.48}, {"atom": "Si116", "bonds_angstrom": {"O189": 1.679, "Si108": 2.334, "Si115": 2.337}, "bond_angles_degrees": [97.3, 106.2, 106.5], "iao_charge": 0.31, "iao_charge_in_the_clean_stack": 0.5}], "new_bonds_angstrom": {"Si110–O236": 1.7, "Si114–O236": 1.72}, "broken_bonds_angstrom": {"Si114–Si116": 2.65}, "largest_move_of_a_host_atom_angstrom": {"within 5 Å": 0.67, "beyond": 0.14}, "localised_orbitals": [{"eV": 1.2, "spin": "both", "filling": 1.0, "share_on_the_near_atoms": 0.35, "largest_shares": {"Si116": 0.18, "Si111": 0.12, "Si120": 0.08, "Si114": 0.07}}], "included_correction_for_periodic_images_eV": 0.17, "near_atoms_angstrom": {"Si114": [-0.43, 0.74, -0.04], "O236": [-1.22, -0.72, 0.39], "Si120": [1.43, -0.62, -0.04], "O220": [-0.87, 1.63, 1.3], "Si110": [-0.44, -2.21, 0.16], "O231": [2.46, -0.24, 1.22], "Si103": [-1.56, 1.23, -1.98], "Si116": [0.92, 3.01, -0.21], "Si150": [-0.67, 1.38, 2.89], "Si98": [2.6, -0.57, -2.01], "Si157": [1.95, -0.25, 2.76], "O181": [0.93, -1.48, 2.91], "Si99": [-1.6, -2.53, -1.88], "N124": [-0.92, -2.94, 1.8], "N123": [1.08, 1.22, 3.19], "O176": [-1.64, 0.15, 3.28], "O222": [-3.5, -0.13, 1.23], "O189": [1.77, 3.03, 1.24], "Si108": [2.49, 3.4, -1.9], "Si115": [-0.23, 5.02, 0.08]}}, "change of HSE06's formation energy in a cell of twice the area, eV": -0.08, "higher_forms_without_the_electronic_search": {"HSE06": [{"eV_higher": 0.05, "net_spin_moment_mu_B": 0, "new_bonds_angstrom": {"Si97–O236": 1.78, "Si110–O236": 1.68}, "broken_bonds_angstrom": {"Si85–Si97": 2.64}}], "r²SCAN": [{"eV_higher": 0.15, "net_spin_moment_mu_B": 0, "new_bonds_angstrom": {"Si97–O236": 1.81, "Si110–O236": 1.68}}]}}], "to_add_to_HSE06's_formation_energies_eV": {"with O from amorphous SiO₂ that is in equilibrium with the element Si": 4.29}, "agreement_of_the_functionals": {"formation_energies_of_one_sign": "4 of 5"}, "run_times": ["r²SCAN relaxation in our DFT code (235 atoms): 61 s on 16 vCPUs (AMD EPYC).", "search of the defect's forms with the learned potential PET-MAD, 2 runs (236 atoms): 511 to 1,234 s each on 16 vCPUs (AMD EPYC, Intel Xeon).", "r²SCAN single point with a search for lower states in our DFT code (235 atoms): 123 s on 16 vCPUs (AMD EPYC).", "r²SCAN rough single points on the proposed forms in our DFT code, 8 runs (236 atoms): 32 to 158 s each on 16 vCPUs (AMD EPYC 9755, Intel Xeon 6975P-C).", "r²SCAN relaxation in our DFT code, 24 runs (235 to 236 atoms): 11 to 23 s each on one H100.", "relaxations with a learned potential, and not DFT, 8 runs (236 atoms): 6 to 14 s each on one shared H100.", "r²SCAN single point with a search for lower states in our DFT code, 5 runs (236 atoms): 12 to 22 s each on one H100.", "HSE06 relaxation in our DFT code (235 atoms): 268 s on 16 vCPUs (AMD EPYC).", "HSE06 single point with a search for lower states in our DFT code (235 atoms): 37 s on one H200.", "HSE06 relaxation in our DFT code, 11 runs (236 to 471 atoms): 15 to 78 s each on one H100.", "HSE06 single point with a search for lower states in our DFT code, 8 runs (236 atoms): 34 to 55 s each on one H100.", "HISS single point with a search for lower states in our DFT code, 5 runs (236 atoms): 49 to 51 s each on one H100.", "HISS single point with a search for lower states in our DFT code (235 atoms): 57 s on one H200.", "TASK single point with a search for lower states in our DFT code, 5 runs (236 atoms): 12 to 14 s each on one H100.", "TASK single point with a search for lower states in our DFT code (235 atoms): 108 s on 16 vCPUs (AMD EPYC).", "HSE06 relaxation in our DFT code (470 atoms): 32 s on one H200."]}